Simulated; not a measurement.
{"formula": "Sr5AuIn4", "space_group": "P4/mmm", "property": "optical response and colour of a metal", "method": {"name": "r²SCAN", "program": "dft", "known_error": "In our tests on 21 metals, its reflectance near 633 nm missed the measured one by 4 percentage points in the median, but by 19 to 28 in copper, TiN and AuAl₂, and in an earlier test by 38 in VN."}, "notes": ["The spectrum is that of independent particles, without local fields or spin–orbit coupling. The free electrons' damping isn't calculated, but taken as 0.1 eV. The transitions between bands are smeared by 0.1 eV, and their lifetimes, which would smooth peaks and dips, are left out.", "A reflectance is a flat surface's at normal incidence, and the colour is that of its mirror reflection in daylight. They and ε are means over polarisations. The film is free-standing and has that mean ε, and the sunlight is AM1.5G. The sphere is far smaller than the wavelength, and a value for a range is a mean over photon energy.", "The lowest plasmon is taken as the first energy at which ε₁ rises through zero with an ε₂ under 2, or under 5 if that zero is sharp. The strongest peak of energy loss can lie far higher. Over 8 eV ε₁ often grazes zero, so the plasmon can be many eV wide, and another zero could have counted. Its energy hasn't been tested against measurement."], "structure": {"cell": {"a": 3.987, "c": 20.245}, "sites": [["Sr", "1a", 0, 0, 0], ["Sr", "2g", 0, 0, 0.2041], ["Sr", "2g", 0, 0, 0.4093], ["Au", "1d", 0.5, 0.5, 0.5], ["In", "2h", 0.5, 0.5, 0.1033], ["In", "2h", 0.5, 0.5, 0.3044]], "relaxed_in": "r²SCAN", "starting_structure": "a calculated one from the Alexandria database"}, "values": {"unscreened_plasma_energy_of_free_electrons_eV": 4.94, "least_unscreened_plasma_energy_over_polarisations_eV": 4.4, "polarisation_of_plasmon_and_onset": "across c", "lowest_plasmon_eV": 10.14, "interband_onset_eV": null, "reflectance_percent": {"450 nm": 54, "550 nm": 55, "633 nm": 64, "650 nm": 66}, "permittivity_at_633_nm": {"ε1": -7.9, "ε2": 9.3}, "interband_ε2": {"0.5 eV": 48, "0.75 eV": 28, "1 eV": 16, "1.25 eV": 16, "1.5 eV": 15, "2 eV": 8.7, "3 eV": 6.1, "5 eV": 4.4}, "plasmonic_quality_−ε1/ε2_at_633_nm": 0.85, "colour_CIELAB": {"L*": 80, "a*": 5, "b*": 2, "C*": 5}, "sunlight_absorbed_by_an_opaque_piece_percent": 33, "daylight_through_a_10_nm_film_percent": 43, "width_of_hyperbolic_range_eV": 0.0, "absorption_of_a_small_sphere_in_water_um2_per_um3": {"400 to 700 nm": 33, "700 to 1350 nm": 6.4}, "mean_interband_ε2_from_800_to_2500_nm": 22}, "ground_state": {"method": "r²SCAN", "program": "dft", "energy_above_hull_meV_per_atom": 43, "magnetic_order": "none"}, "notes_on_the_results": {"notes": ["The free electrons' plasma energy is 4.94 eV (5.2 across c and 4.4 along c). The plasmon is given for light polarised across c, where the crystal conducts best. With the transitions between bands, the lowest plasmon lies at 10.14 eV, where that polarisation's ε₁ rises through zero and ε₂, with the free electrons' part, is 0.40.", "Up to 8 eV, the mean ε₂ of the transitions between bands has a local peak of 4.6 at 5.1 eV. For light polarised across c, the ε₂ of the transitions between bands is already over 1 at 0.3 eV, the lowest energy that is looked at, so no onset is given. A clear window, in which it stays under 1 just above the plasmon, is looked for only where the plasmon lies under 5 eV.", "Between 0.5 and 5 eV, a small sphere of it in water absorbs with its most prominent peak at 3.60 eV, where its cross-section for each volume is 90 μm² per μm³ and ε is −2.5 + 3.5i for the polarisation that absorbs most. The sphere's plasmon needs ε₁ near −3.5 and a small ε₂."]}, "run_times": {"this_property": ["r²SCAN single point with independent-particle optics (10 atoms, 256 k-points, 128-point k-mesh for the optics, 177 bands, k·p interpolation between the k-points): 2.3 min on 4 vCPUs (AMD EPYC)."]}}